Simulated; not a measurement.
{"formula": "Na2SrV2O7", "space_group": "R32", "property": "refractive index and optical absorption", "method": {"name": "r²SCAN by independent particles, moved to HSE06's gap, without excitons, local fields, phonons or spin–orbit coupling", "program": "dft", "known_error": "In our tests on 54 crystals with direct gaps over 1.2 eV, it missed the refractive index measured below the gap by 3% on average, while Abbe numbers were about a quarter too high, and absorption near the edge was often only half the measured."}, "notes": ["The onsets share the error of HSE06's gap. In our tests on 35 oxides of early transition metals to which it gave over 4 eV, HSE06's gap was always wider than the measured one, mostly an edge of absorption, by 1.0 eV on average.", "Coordinates of k are in the reciprocal axes of the conventional cell.", "The remaining notes are on the crystal's structure and ground state.", "In a chromate or an alkali metal's vanadate, the gap in r²SCAN can be too wide, as four were by 15 to 23% in our tests."], "structure": {"cell": {"a": 5.752, "c": 23.13}, "sites": [["Na", "6c", 0, 0, 0.248], ["Sr", "3a", 0, 0, 0], ["V", "6c", 0, 0, 0.4228], ["O", "3b", 0, 0, 0.5], ["O", "18f", 0.0249, 0.2894, 0.6006]], "relaxed_in": "r²SCAN", "starting_structure": "a calculated one from the Alexandria database"}, "values": {"refractive_index_at_long_wavelengths": 1.71, "electronic_permittivity": 2.93, "refractive_index_at_589_nm": 1.75, "refractive_index_at_589_nm_by_polarisation": {"across c": 1.77, "along c": 1.72}, "birefringence_at_long_wavelengths": 0.053, "birefringence_at_589_nm": 0.05, "abbe_number": 25, "onset_of_direct_absorption_at_1_per_μm_eV": 5.19, "onset_above_band_gap_eV": 0.02, "onset_of_direct_absorption_at_10_per_μm_eV": 5.19, "direct_absorption_at_589_nm_per_μm": 0, "efficiency_of_an_ideal_solar_cell_0.5_μm_thick_by_direct_absorption_percent": 0.0}, "ground_state": {"method": "r²SCAN", "program": "dft", "energy_above_hull_meV_per_atom": 71, "magnetic_order": "none"}, "notes_on_the_results": {"notes": ["Every transition is moved up by 1.19 eV, which makes the least direct gap 5.19 eV, as in HSE06. The band gap in HSE06 is 5.17 eV, and without phonons nothing is absorbed between the two.", "The transition across r²SCAN's least direct gap, at the zone-boundary point k = (0.5, 0, 0.5), is weak: its Kane energy 2|p|²/m is 0.52 eV, as a mean over polarisations (0.05 across c and 1.5 along c). The first transition at that point whose mean Kane energy is 1 eV or more lies 2.08 eV higher. But absorption is strong just above that gap, so the transition across the least direct gap doesn't describe the edge.", "The polarisations' onsets lie close together: their spread, from where one reaches 1 per μm to where all do, is 0.02 eV.", "Up to 12 eV, the mean ε₂, smoothed by 0.1 eV, has 5 peaks, of which the lowest in energy and the most prominent are 3.3 at 5.5 eV, 4.8 at 6.1 eV, 4.9 at 9.1 eV and 4.9 at 9.8 eV."]}, "run_times": {"this_property": ["HSE06 single point with band energies (12 atoms, 25 k-points, bands at 6 k-points): 21 s on 16 vCPUs (Intel Xeon).", "r²SCAN single point with independent-particle optics (12 atoms, 108 k-points, 107 bands, k·p interpolation between the k-points): 93 s on 4 vCPUs (Intel Xeon).", "r²SCAN single point with independent-particle optics (12 atoms, 108 k-points, 1 k-point for the optics, 39 empty bands): 32 s on 4 vCPUs (Intel Xeon).", "Together these used 14 vCPU-minutes."]}}